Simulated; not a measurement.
{"formula": "LaNiIrSn2", "space_group": "P4/nmm", "property": "Bader charges", "method": {"name": "r²SCAN, with Bader's analysis of the density", "program": "our DFT code", "known_error": "In our tests on over 100 crystals, our DFT code's and VASP's mean charges of an element differed by 0.01 e in the median, and by about 0.3 e at most, in perchlorates, where our DFT code's match a calculation with all the electrons."}, "notes": ["Sites are numbered by element in the order of the structure's list, and are given only where an element's atoms differ by 0.05 e or more.", "A Bader charge is not an oxidation state: in a salt it's usually smaller, and in an alloy it also counts how the atoms share the space.", "Our own script averages the atoms' charges, and gives any maximum of the density on a bond between two like atoms of a non-metal or metalloid to those atoms.", "Electrons between the atoms, as in an electride, count as an atom's unless the density has a maximum there.", "The values leave out spin–orbit coupling."], "values": {"mean_charges_e": {"La": 1.57, "Ni": -0.71, "Ir": -1.07, "Sn": 0.1}, "charges_of_unlike_sites_e": {"Sn1": -0.08, "Sn2": 0.28}, "mean_basin_volumes_Å3": {"La": 21.9, "Ni": 17.0, "Ir": 23.1, "Sn": 21.0}}, "structure": {"origin_choice": 2, "cell": {"a": 4.45, "c": 10.521}, "sites": [["La", "2c", 0.25, 0.25, 0.247], ["Ni", "2c", 0.25, 0.25, 0.6234], ["Ir", "2a", 0.75, 0.25, 0], ["Sn", "2b", 0.75, 0.25, 0.5], ["Sn", "2c", 0.25, 0.25, 0.8619]], "relaxed_in": "r²SCAN", "starting_structure": "a calculated one from the Open Quantum Materials Database"}, "ground_state": {"method": "r²SCAN", "program": "our DFT code", "energy_above_hull_meV_per_atom": 0, "magnetic_order": "none"}, "run_times": {"this_property": ["Our DFT code, r²SCAN single point with Bader charges (10 atoms, 432 k-points): 37 s on 4 vCPUs (AMD EPYC)."]}}